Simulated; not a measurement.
{"formula": "Li(H2S)(SH)", "space_group": "C2/m", "property": "band gap", "method": {"name": "HSE06, without phonons or spin–orbit coupling, but for the values that name the coupling", "program": "dft", "known_error": "In our tests on crystals other than halides to which it gave 4 to 6 eV, HSE06 missed 14 measured band gaps by 0.4 eV on average, nearly always too narrow, and 28 edges of absorption by as much, either way."}, "notes": ["Coordinates of k are in the reciprocal axes of the conventional cell."], "values": {"band_gap_eV": 5.11, "gap_type": "indirect", "valence_top_at": "zone-boundary point k = (0.5, 0.5, 0)", "conduction_bottom_at": "Γ", "least_direct_gap_eV": 5.17, "least_direct_gap_at": "Γ", "band_gap_with_spin_orbit_eV": 5.11}, "structure": {"cell": {"a": 9.443, "b": 10.412, "c": 4.198, "beta": 108.5}, "sites": [["Li", "4g", 0, 0.1409, 0], ["H", "4i", 0.2552, 0, 0.876], ["H", "8j", 0.1127, 0.3522, 0.6086], ["S", "4h", 0, 0.2622, 0.5], ["S", "4i", 0.2158, 0, 0.1572]], "relaxed_in": "r²SCAN+rVV10", "starting_structure": "a calculated one, made by putting other elements into a structure from the Materials Project or the Crystallography Open Database and relaxing it with the learned potential PET-OMat"}, "ground_state": {"method": "r²SCAN+rVV10", "program": "dft", "energy_above_hull_meV_per_atom": 35, "band_gap_eV": 4.36, "magnetic_order": "none"}, "notes_on_the_results": {"notes": ["Spin–orbit coupling doesn't change the gap in r²SCAN on this structure, and so is taken not to change HSE06's."]}, "run_times": {"this_property": ["HSE06 single point with band energies (12 atoms, 30 k-points, bands at 5 k-points): 9 s on 16 vCPUs (Intel Xeon).", "r²SCAN single point, 2 runs (12 atoms): 6 s (54 k-points) and 14 s (216 k-points) on 4 vCPUs (Intel Xeon).", "r²SCAN single point with band energies (12 atoms, 54 k-points, bands at 90 k-points): 5 s on 16 vCPUs (Intel Xeon).", "r²SCAN single point with band energies (12 atoms, 54 k-points, bands at 27 k-points): 6 s on 4 vCPUs (Intel Xeon).", "r²SCAN+SOC single point with band energies (12 atoms, 54 k-points, with a search for the band edges over many further k-points): 9 s on 16 vCPUs (Intel Xeon).", "Together these used 7.9 vCPU-minutes.", "Of these, the runs added for a study of the band edges with spin–orbit coupling (methods run: r²SCAN, r²SCAN+SOC) used 5.5 vCPU-minutes.", "A calculation may also rest on runs that weren't added for it."]}}